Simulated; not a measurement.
{"formula": "RbBaUBr6", "space_group": "P-31c", "property": "electric field gradients and quadrupole couplings", "method": {"name": "r²SCAN+U (U = 1 eV on uranium)", "program": "dft", "known_error": "In our tests on 74 crystals, none a known magnet or with a U, 83 quadrupole couplings lay typically 10% from the measured ones, but small ones can be far off, and in four salts with nearly degenerate d orbitals Fe's Mössbauer splittings were mostly 1.6 to 3 times too large."}, "notes": ["The gradients are for atoms at rest. Vzz is the tensor's principal value of largest size. A coupling is the size of eQVzz/h, for the isotope's tabulated quadrupole moment Q (Stone, IAEA, INDC(NDS)-0833, 2021).", "Spin–orbit coupling is left out, which can move the gradients at and beside U. In our tests it moved some heavy elements' by next to nothing, and Bi's in Bi₂Se₃ by over half.", "The gradients are those of the magnetic state, whose order, uneven filling of the orbitals or slight distortion can give a site a gradient or an asymmetry that the structure's symmetry forbids. Where it makes a site's atoms differ, the largest is given. An NQR line leaves out the hyperfine field of that order, which would split it.", "The remaining notes are on the crystal's structure and ground state.", "The ground state's moments on uranium are the spins alone, without the orbital moments that spin–orbit coupling brings. The real moments on uranium, and their order, may be quite different, or they may vanish.", "In our tests on UO₂, CeO₂ and CeF₃, the gap in r²SCAN+U was about 1 to 3 eV too narrow (against the measured gaps in Chen and Kaltsoyannis, J. Phys. Chem. C 126, 11426, 2022; Lukens et al., Chemical Science, 2023; and Itoh et al., Journal of Luminescence, 2009).", "With spin–orbit coupling a gap in r²SCAN+U is usually too narrow, so it needn't be nearer the real one than the gap without.", "r²SCAN+U can choose the wrong magnetic order, or give one to a crystal that really has none."], "caution": "Some of these results are doubtful; see the notes after them.", "structure": {"cell": {"a": 8.119, "c": 13.901}, "sites": [["Rb", "2b", 0, 0, 0], ["Ba", "2c", "1/3", "2/3", 0.25], ["U", "2d", "2/3", "1/3", 0.25], ["Br", "12i", 0.0276, 0.3781, 0.6304]], "relaxed_in": "r²SCAN+U (U = 1 eV on uranium)", "starting_structure": "a calculated one from the Alexandria database"}, "values": {"sites": {"Rb": {"Vzz_1e21_V_per_m2": 0.85, "asymmetry": 0.0, "isotope": "87Rb", "quadrupole_coupling_size_MHz": 2.75, "highest_NQR_line_MHz": 1.38}, "Ba": {"Vzz_1e21_V_per_m2": 4.16, "asymmetry": 0.0, "isotope": "137Ba", "quadrupole_coupling_size_MHz": 23.7, "highest_NQR_line_MHz": 11.9}, "U": {"Vzz_1e21_V_per_m2": null}, "Br": {"Vzz_1e21_V_per_m2": -6.56, "asymmetry": 0.9, "Vzz_axis": "at 85° to its shortest bond (to U)", "isotope": "79Br", "quadrupole_coupling_size_MHz": 48.9, "highest_NQR_line_MHz": 27.6}}}, "ground_state": {"method": "r²SCAN+U", "program": "dft", "energy_above_hull_meV_per_atom": 54, "magnetic_order": "ferromagnetic", "kind_of_order_is_decided_in_this_method": false}, "notes_on_the_results": {"notes": ["In 10²¹ V/m², Vzz comes out as +2.54 (asymmetry 0.00) at U. That isn't given as a value, since the f shell may be partly filled, and this calculation can't be relied on for which of its orbitals are filled.", "By Löwdin's projections, Br's p orbital along the axis of Vzz holds 1.88 electrons, and the two across it 1.80 each on average. These counts move charge from anions to cations, so they compare only between sites with like neighbours, and to about 0.03 electron. In our tests an imbalance of under 0.2 electron followed the gradient poorly.", "Where the asymmetry is near 1, Vzz's sign and axis say little.", "The remaining notes are on the crystal's structure and ground state.", "The magnetic order is undecided, since the lowest states are too close to rank with confidence. The spins lie 8.1 Å or more apart and hardly couple, so they would be paramagnetic at all but the lowest temperatures.", "The electrons with a U may settle in several states, and this is the lowest that a search found in this cell."]}, "run_times": {"this_property": ["r²SCAN+U single point with electric field gradients (18 atoms, 75 k-points, spin-polarised): 31 s on 16 vCPUs (Intel Xeon).", "r²SCAN+U single point (18 atoms, 75 k-points, spin-polarised): 78 s on 16 vCPUs (Intel Xeon).", "Together these used 29 vCPU-minutes."]}}